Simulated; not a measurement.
{"material": "amorphous Hf₂La₂O₇ on Si₃Ge", "family": "amorphous insulators on silicon, germanium and other cubic channels", "design": {"channel": "Si3Ge", "host": "Hf", "guest": "La", "share": 0.5, "nitrogen": 0}, "what": "one cell of amorphous Hf₂La₂O₇", "formula": "Hf18La18O63", "method": "Quenched from the melt with the learned potential PET-MAD, which also gave the vibrations, and relaxed with its cell in r²SCAN (our DFT code). The gap with vibrations is from one snapshot, so its difference from the gap at rest is noisy. A gap is at Γ. It passes over one filled level for every 20 anions, and up to as many empty ones that are spread over fewer than ten atoms. The optical permittivity is from r²SCAN in VASP.", "check_against_measurements": {"summary": "This method failed its check, against internal photoemission from one group on 12 channels and photoemission from seven groups on silicon. Between channels, a change in the insulator's conduction edge over the channel's valence edge was 0.68 eV off (root mean square), where 0.5 was allowed and predicting no change gives 0.70. A change of insulator was 0.69 eV off for electrons, against 0.64, and 0.87 for holes, against 0.92. Without silica, both were about twice as far off as predicting no change. Against internal photoemission, the conduction edges of insulators other than silica lay 0.5 eV too low on silicon, on average, and 0.5 eV too high on germanium. Barriers for holes were 0.7 eV too high on average, and Al₂O₃'s and HfO₂'s on silicon 0.9 to 2.3 eV too high. Nine of the alloy channels weren't compared, SiGe among them. The channel's gap, which the barrier for electrons subtracts, is unchecked, as are the density, the permittivity and the bonds.", "properties": {}}, "caveats": ["By our own rule, a cell is partly crystallised if its cations' strongest Bragg peak is over half a perfect crystal's. Glassy ones have 0.15 to 0.4 of it, and some lie between.", "The hybrid's gaps of these glasses can miss those of real films by about 2 eV either way. Silica's is 9.9 eV against a measured 8.9 (Afanas'ev and Stesmans, 2000)."], "quench_ps": 14.4, "partly_crystallised": false, "density_g_cm3": 7.615, "optical_permittivity_zz": 4.164, "gap_ev": {"r2scan": 3.974, "hse06": 5.005, "dielectric_dependent_pbe0": 5.668, "dielectric_dependent_pbe0_with_vibrations": 5.715}, "cations": {"Hf": {"anions_around": 5.944, "median_bond_angstrom": 2.095}, "La": {"anions_around": 7.167, "median_bond_angstrom": 2.486}}, "largest_force_left_ev_angstrom": 0.033, "structure_from_learned_potential": {"lattice_angstrom": [[11.326, 0.0, 0.0], [0.0, 11.326, 0.0], [0.0, 0.0, 11.326]], "sites_fractional": [["La", 0.4277, 0.2365, 0.5732], ["La", 0.6791, 0.7221, 0.4942], ["O", 0.0489, 0.9733, 0.4905], ["Hf", 0.8421, 0.1315, 0.9639], ["Hf", 0.9141, 0.58, 0.3747], ["O", 0.9932, 0.4246, 0.3004], ["La", 0.604, 0.191, 0.2162], ["Hf", 0.8013, 0.6865, 0.1009], ["O", 0.4936, 0.4533, 0.5496], ["O", 0.6765, 0.3067, 0.4856], ["La", 0.4181, 0.6225, 0.1932], ["O", 0.1589, 0.6816, 0.6416], ["O", 0.8795, 0.5167, 0.0674], ["Hf", 0.1332, 0.7319, 0.159], ["O", 0.8397, 0.2762, 0.0646], ["O", 0.7351, 0.4513, 0.8836], ["O", 0.4527, 0.8371, 0.1134], ["La", 0.0765, 0.4084, 0.102], ["O", 0.2458, 0.2257, 0.8186], ["O", 0.8094, 0.9672, 0.847], ["Hf", 0.363, 0.5606, 0.5895], ["La", 0.734, 0.3462, 0.6821], ["O", 0.1941, 0.8315, 0.0182], ["O", 0.9701, 0.0349, 0.0364], ["O", 0.5471, 0.6103, 0.3509], ["O", 0.6832, 0.0883, 0.0238], ["O", 0.4245, 0.0547, 0.6867], ["O", 0.9854, 0.2157, 0.5474], ["Hf", 0.3135, 0.2683, 0.2675], ["O", 0.0849, 0.8855, 0.2539], ["La", 0.6135, 0.0766, 0.7916], ["O", 0.0236, 0.6576, 0.8332], ["Hf", 0.7365, 0.804, 0.785], ["O", 0.2165, 0.2503, 0.1093], ["Hf", 0.6033, 0.4421, 0.394], ["La", 0.8669, 0.2755, 0.3788], ["La", 0.1058, 0.3268, 0.7009], ["La", 0.1472, 0.0511, 0.1335], ["O", 0.9106, 0.487, 0.7091], ["Hf", 0.4347, 0.878, 0.6291], ["O", 0.0375, 0.5047, 0.5165], ["O", 0.2759, 0.4618, 0.7049], ["La", 0.8841, 0.9362, 0.2811], ["La", 0.3869, 0.2109, 0.9712], ["Hf", 0.9902, 0.6428, 0.6461], ["La", 0.2163, 0.604, 0.8597], ["O", 0.6428, 0.5859, 0.0786], ["O", 0.0807, 0.6317, 0.3044], ["O", 0.4418, 0.6985, 0.6563], ["O", 0.2801, 0.5865, 0.4417], ["O", 0.7166, 0.1031, 0.6053], ["O", 0.2162, 0.1503, 0.6052], ["O", 0.2641, 0.0348, 0.9486], ["O", 0.1822, 0.5855, 0.0644], ["O", 0.8107, 0.6898, 0.9132], ["O", 0.9386, 0.7119, 0.4893], ["La", 0.4061, 0.945, 0.3133], ["Hf", 0.6548, 0.0277, 0.4613], ["O", 0.5017, 0.1154, 0.4235], ["O", 0.4847, 0.0064, 0.9482], ["La", 0.1539, 0.7895, 0.4499], ["O", 0.5532, 0.2658, 0.7392], ["O", 0.5623, 0.3281, 0.0434], ["O", 0.6159, 0.8928, 0.6838], ["O", 0.2555, 0.44, 0.2355], ["O", 0.0579, 0.4291, 0.895], ["O", 0.3118, 0.8993, 0.506], ["O", 0.7654, 0.8592, 0.1083], ["O", 0.7614, 0.1062, 0.3389], ["O", 0.0727, 0.0065, 0.7704], ["O", 0.8996, 0.8027, 0.7018], ["O", 0.9725, 0.7452, 0.0848], ["O", 0.4126, 0.1482, 0.1684], ["O", 0.2882, 0.7558, 0.2616], ["O", 0.6061, 0.8042, 0.9168], ["O", 0.4695, 0.3418, 0.3184], ["O", 0.0107, 0.1396, 0.3016], ["Hf", 0.9036, 0.5291, 0.8828], ["Hf", 0.12, 0.1275, 0.4497], ["O", 0.7655, 0.5225, 0.4555], ["O", 0.3173, 0.8761, 0.7783], ["O", 0.389, 0.6788, 0.9405], ["O", 0.7822, 0.9008, 0.4581], ["Hf", 0.6064, 0.9245, 0.0665], ["O", 0.2177, 0.3087, 0.4271], ["Hf", 0.3606, 0.8683, 0.9541], ["Hf", 0.7161, 0.411, 0.0668], ["La", 0.995, 0.8586, 0.9054], ["Hf", 0.2409, 0.0533, 0.7626], ["O", 0.8349, 0.2034, 0.8031], ["O", 0.7061, 0.3875, 0.2494], ["O", 0.5395, 0.8792, 0.4689], ["O", 0.8173, 0.6923, 0.279], ["Hf", 0.1582, 0.4732, 0.3844], ["O", 0.595, 0.9789, 0.237], ["O", 0.2501, 0.1017, 0.3253], ["La", 0.9088, 0.0182, 0.6395], ["La", 0.5711, 0.604, 0.8748], ["O", 0.6846, 0.6556, 0.7031]]}, "structure_after_r2scan": {"lattice_angstrom": [[11.248, 0.007, 0.126], [0.007, 11.434, -0.303], [0.126, -0.303, 11.405]], "sites_fractional": [["La", 0.4262, 0.247, 0.591], ["La", 0.6684, 0.7302, 0.5031], ["O", 0.0456, 0.9725, 0.4867], ["Hf", 0.8446, 0.1274, 0.9662], ["Hf", 0.9108, 0.5892, 0.3695], ["O", 0.9878, 0.426, 0.2924], ["La", 0.6069, 0.1973, 0.2191], ["Hf", 0.8014, 0.6908, 0.1033], ["O", 0.4769, 0.452, 0.5452], ["O", 0.6847, 0.3196, 0.4934], ["La", 0.4001, 0.5841, 0.2347], ["O", 0.1676, 0.6686, 0.6277], ["O", 0.8846, 0.521, 0.0671], ["Hf", 0.1386, 0.7293, 0.1537], ["O", 0.8515, 0.2789, 0.0625], ["O", 0.743, 0.4448, 0.8878], ["O", 0.4379, 0.8674, 0.1052], ["La", 0.0728, 0.4002, 0.0966], ["O", 0.2466, 0.2242, 0.8264], ["O", 0.8054, 0.9638, 0.8514], ["Hf", 0.3485, 0.5692, 0.5841], ["La", 0.7456, 0.3332, 0.6904], ["O", 0.1953, 0.8171, 0.0064], ["O", 0.9709, 0.0336, 0.0369], ["O", 0.546, 0.609, 0.3682], ["O", 0.6841, 0.0917, 0.031], ["O", 0.4251, 0.0603, 0.6879], ["O", 0.983, 0.2151, 0.5522], ["Hf", 0.3141, 0.2642, 0.2709], ["O", 0.0922, 0.8837, 0.2516], ["La", 0.6153, 0.078, 0.7889], ["O", 0.0281, 0.6558, 0.8269], ["Hf", 0.7305, 0.8003, 0.7912], ["O", 0.2156, 0.2413, 0.115], ["Hf", 0.6055, 0.445, 0.4044], ["La", 0.8742, 0.2788, 0.3846], ["La", 0.1077, 0.3209, 0.7059], ["La", 0.1484, 0.0471, 0.1357], ["O", 0.9136, 0.4842, 0.709], ["Hf", 0.4314, 0.885, 0.6206], ["O", 0.0235, 0.5034, 0.508], ["O", 0.2719, 0.4595, 0.6993], ["La", 0.8859, 0.9353, 0.2818], ["La", 0.3895, 0.2042, 0.9747], ["Hf", 0.9938, 0.637, 0.6427], ["La", 0.2168, 0.5969, 0.8671], ["O", 0.6489, 0.5833, 0.086], ["O", 0.0813, 0.6302, 0.2978], ["O", 0.4457, 0.708, 0.6143], ["O", 0.2822, 0.5768, 0.4266], ["O", 0.714, 0.1085, 0.6029], ["O", 0.2137, 0.1524, 0.6095], ["O", 0.2608, 0.03, 0.9459], ["O", 0.1932, 0.5748, 0.0675], ["O", 0.81, 0.688, 0.9157], ["O", 0.9469, 0.7142, 0.4918], ["La", 0.4057, 0.9476, 0.3102], ["Hf", 0.6539, 0.038, 0.4535], ["O", 0.5028, 0.1332, 0.4254], ["O", 0.4889, 0.008, 0.9371], ["La", 0.154, 0.7896, 0.4433], ["O", 0.5552, 0.2714, 0.7491], ["O", 0.5688, 0.3286, 0.0463], ["O", 0.6167, 0.8864, 0.6868], ["O", 0.2491, 0.4295, 0.2347], ["O", 0.0582, 0.4295, 0.8941], ["O", 0.3064, 0.9072, 0.5046], ["O", 0.7611, 0.8602, 0.1106], ["O", 0.765, 0.1127, 0.3361], ["O", 0.0703, 0.0018, 0.7669], ["O", 0.8956, 0.7933, 0.7051], ["O", 0.9758, 0.7461, 0.0841], ["O", 0.4163, 0.147, 0.1685], ["O", 0.2911, 0.7512, 0.2608], ["O", 0.6058, 0.8024, 0.9266], ["O", 0.4666, 0.3569, 0.3099], ["O", 0.0144, 0.1366, 0.3065], ["Hf", 0.906, 0.531, 0.883], ["Hf", 0.1193, 0.1246, 0.4536], ["O", 0.7613, 0.5385, 0.4527], ["O", 0.3166, 0.8808, 0.7675], ["O", 0.3922, 0.6858, 0.9065], ["O", 0.7823, 0.9096, 0.4584], ["Hf", 0.6038, 0.9319, 0.0661], ["O", 0.208, 0.3092, 0.4275], ["Hf", 0.3632, 0.8676, 0.9431], ["Hf", 0.7222, 0.4115, 0.0726], ["La", 0.996, 0.8561, 0.9042], ["Hf", 0.2385, 0.0523, 0.7632], ["O", 0.8393, 0.1918, 0.8061], ["O", 0.7096, 0.3875, 0.2537], ["O", 0.5399, 0.8947, 0.4662], ["O", 0.8211, 0.7034, 0.2797], ["Hf", 0.1478, 0.4673, 0.3822], ["O", 0.597, 0.9838, 0.241], ["O", 0.2523, 0.1008, 0.3263], ["La", 0.9034, 0.0073, 0.6384], ["La", 0.5784, 0.5958, 0.8867], ["O", 0.6736, 0.6505, 0.7138]]}, "run_times": ["r²SCAN and HSE06 on the channel's crystal in our DFT code (8 atoms): 120 s on 16 vCPUs (Intel Xeon).", "melt, quench and vibrations of the glass with PET-MAD, 6 runs (99 atoms): 818 to 2,254 s each on 4 vCPUs (AMD EPYC, Intel Xeon).", "r²SCAN relaxation of the glass in our DFT code, 6 runs (99 atoms): 129 to 934 s each on 16 vCPUs (AMD EPYC, Intel Xeon).", "levels of the glass in our DFT code, once with HSE06 and twice with dielectric-dependent PBE0, 6 runs (99 atoms): 466 to 1,230 s each on 16 vCPUs (AMD EPYC, Intel Xeon).", "melt and quench of the insulator on the channel with PET-MAD, 10 runs (214 atoms): 707 to 1,330 s each on 16 vCPUs (AMD EPYC, Intel Xeon).", "r²SCAN relaxation of the stack in our DFT code, 10 runs (214 atoms): 300 to 635 s each on 16 vCPUs (AMD EPYC, Intel Xeon)."]}